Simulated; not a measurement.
{"formula": "TlTiO(PO4)", "space_group": "Pna2_1", "property": "relaxed structure and ground state", "method": {"name": "r²SCAN", "program": "dft", "spin_orbit_shift_from": {"band gap": "r²SCAN+SOC", "formation energy": "r²SCAN+SOC"}, "in_general": "The crystal is relaxed with density functional theory in a plane-wave PAW code, using r²SCAN, a meta-GGA functional, with spin. DFT starts from a learned potential's guess (PET-MAD or PET-OMat) where that lies near the starting structure, and from the starting structure too where the guess goes far. A few collinear magnetic orders are tried wherever a moment survives, and the relaxation keeps the starting symmetry unless such an order lowers it. All this is at 0 K, for perfectly ordered crystals, without zero-point energy, spin–orbit coupling, a Hubbard U or long-range dispersion forces."}, "values": {"volume_Å3_per_atom": 13.9, "density_g_per_cm3": 5.42, "formation_energy_eV_per_atom": -2.567, "cohesive_energy_eV_per_atom": 5.61, "band_gap_eV": 3.02, "least_direct_gap_eV": 3.04, "formation_energy_with_spin_orbit_eV_per_atom": -2.543, "band_gap_with_spin_orbit_eV": 3.0, "magnetic_order": "none"}, "structure": {"cell": {"a": 12.955, "b": 6.502, "c": 10.562}, "sites": [["Tl", "4a", 0.1026, 0.1925, 0], ["Tl", "4a", 0.1171, 0.788, 0.2446], ["Ti", "4a", 0.1298, 0.4997, 0.5689], ["Ti", "4a", 0.2448, 0.7643, 0.8199], ["P", "4a", 0.0016, 0.3369, 0.3135], ["P", "4a", 0.1815, 0.005, 0.5618], ["O", "4a", 0.0123, 0.5404, 0.6891], ["O", "4a", 0.0139, 0.4852, 0.425], ["O", "4a", 0.0937, 0.8026, 0.8343], ["O", "4a", 0.0999, 0.2056, 0.2969], ["O", "4a", 0.1146, 0.195, 0.5884], ["O", "4a", 0.1158, 0.8146, 0.5317], ["O", "4a", 0.2228, 0.4635, 0.4332], ["O", "4a", 0.2222, 0.5505, 0.6878], ["O", "4a", 0.2488, 0.4626, 0.1775], ["O", "4a", 0.2457, 0.5456, 0.9482]], "relaxed_in": "r²SCAN", "starting_structure": "a measured one from the Crystallography Open Database", "before_relaxation": {"space_group": "Pna2_1", "cell": {"a": 12.906, "b": 6.468, "c": 10.519}, "sites": [["Tl", "4a", 0.1027, 0.1958, 0], ["Tl", "4a", 0.1139, 0.79, 0.2428], ["Ti", "4a", 0.1283, 0.5003, 0.576], ["Ti", "4a", 0.2471, 0.7686, 0.825], ["P", "4a", 0.0012, 0.3343, 0.317], ["P", "4a", 0.1815, 0.0026, 0.5642], ["O", "4a", 0.0116, 0.539, 0.693], ["O", "4a", 0.0145, 0.482, 0.427], ["O", "4a", 0.0941, 0.805, 0.833], ["O", "4a", 0.0999, 0.204, 0.3], ["O", "4a", 0.1143, 0.19, 0.594], ["O", "4a", 0.115, 0.813, 0.534], ["O", "4a", 0.223, 0.465, 0.435], ["O", "4a", 0.2234, 0.545, 0.689], ["O", "4a", 0.2463, 0.459, 0.178], ["O", "4a", 0.2458, 0.545, 0.949]]}}, "measured": ["Measured at 293 K: a = 12.906 Å, b = 6.468 Å and c = 10.519 Å (European Journal of Solid State and Inorganic Chemistry 33, 607, 1996; COD 4030820). The relaxed volume is 1.3% larger. In the measured cell, the relaxed fractional coordinates put every atom within 0.07 Å of its measured place."], "notes_on_the_results": {"notes": ["Relaxed TlTiO(PO₄): space group Pna2_1, 64 atoms in the primitive cell, 13.90 Å³ per atom, 5.42 g/cm³", "Neighbours: Tl1 has 9 O at 2.70 to 3.19 Å [1 more O at 3.75 Å]. Tl2 has 8 O at 2.76 to 3.25 Å [1 more O at 3.43 Å]. Ti1 and Ti2 have 6 O at 1.77 to 2.14 Å [TiO₆ octahedron, uneven bonds, angles 81 to 100°]. P1 and P2 have 4 O at 1.53 to 1.55 Å. O1, O6 and O10 have 1 P at 1.54 to 1.55 Å, 1 Ti at 1.96 to 2.09 Å (P–O–Ti 131 to 135°) and 2 Tl at 2.78 to 3.25 Å. O2, O4 and O9 have 1 P at 1.53 to 1.54 Å, 1 Ti at 1.98 to 2.14 Å (P–O–Ti 130 to 134°) and 2 Tl (1 at 2.70 to 2.81 and 1 at 3.05 to 3.19 Å). O3 has 1 P at 1.55 Å, 1 Ti at 1.98 Å (P–O–Ti 135°) and 1 Tl at 3.08 Å. O5 has 1 P at 1.54 Å and 1 Ti at 2.00 Å (P–O–Ti 136°). O7 has 2 Ti at 1.81 and 1.89 Å (138° apart) and 2 Tl at 2.80 and 3.21 Å. O8 has 2 Ti at 1.77 and 1.99 Å (137° apart) and 2 Tl at 2.76 and 3.15 Å. The shortest Tl–P distance is 3.37 Å, Ti–Ti 3.45 Å, Tl–Ti 3.66 Å and Tl–Tl 3.69 Å.", "Formation energy: −2.567 eV per atom, from hcp Tl (space group P6_3/mmc), ω-Ti (space group P6/mmm, lower in r²SCAN than its usual form), black P (space group Cmce; measured enthalpies usually start from red P or else from white P, which lies higher) and O₂ molecules.", "Magnetism: no moments survive from a start with parallel spins.", "Band gap (r²SCAN): 3.02 eV, indirect, from a point near k = (0, 0, 0.39) to Γ. At their nearest, the two edges' k-points lie 0.23 Å⁻¹ apart. The least direct gap is 3.04 eV, at Γ. Here k is in the reciprocal axes of the conventional cell.", "Band gap in r²SCAN, with spin–orbit coupling: 3.00 eV, against 3.02 eV without it. With it the least direct gap is 3.03 eV.", "In r²SCAN the coupling raises the formation energy by 0.024 eV per atom, to −2.543."]}, "run_times": {"this_calculation": ["The learned potential PET-MAD, first guess at the structure, which DFT may not use (64 atoms): 16 s on 4 vCPUs (AMD EPYC).", "r²SCAN single point (64 atoms, 12 k-points, spin-polarised): 23 s on 16 vCPUs (AMD EPYC).", "r²SCAN single point (64 atoms, 12 k-points): 68 s on 4 vCPUs (AMD EPYC).", "r²SCAN relaxation, 2 runs (64 atoms): 49 s (12 k-points, 7 steps) and 61 s (54 k-points, 2 steps) on 16 vCPUs (Intel Xeon).", "r²SCAN single point with band energies, 3 runs (64 atoms, 12 k-points): from 25 s (bands at 7 k-points) to 71 s (bands at 25 k-points) on 16 vCPUs, summing to 2.4 min.", "r²SCAN+SOC single point with band energies (64 atoms, 12 k-points, bands at 12 k-points): 1.8 min on 16 vCPUs (AMD EPYC).", "Together these used 1.8 vCPU-hours."]}}